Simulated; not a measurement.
{"formula": "Cu2HgSiSe2S2", "space_group": "Fmm2", "property": "Seebeck coefficient against doping and temperature", "of": {"carriers": "electrons"}, "method": {"name": "Boltzmann equation at a constant relaxation time, on HSE06's bands with spin–orbit coupling, as our own script fitted them to its levels and r²SCAN's", "program": "The DFT code and BoltzTraP2 26.3.1", "known_error": "In our tests on 16 doped crystals with gaps under 1 eV in r²SCAN, it missed 66 measured coefficients by 20 μV/K in the median, and nine in ten by under 70."}, "notes": ["BoltzTraP2 interpolated the bands from 371 k-points that symmetry leaves distinct, and misses further points near the edges by about 2 meV.", "Each mass is that of one parabolic band with as many electrons and the same conductivity or Seebeck coefficient.", "The values without an axis are for grains of all orientations side by side.", "While one sign of carrier conducts, the coefficient depends on how the relaxation time changes with energy, and not on its length. The second set of values has scattering in proportion to the density of states, which in doped crystals missed measurements by more, nearly always falling short, and sometimes had the wrong sign.", "Doping only moves the Fermi level in the static crystal's bands, which is crude at 10²¹ per cm³. Phonon drag and polarons are left out, and whether the crystal can be so doped or so heated isn't calculated.", "The remaining notes are on the crystal's structure and ground state.", "r²SCAN puts Cu's and Ag's filled d levels too high, so such a compound's gap is typically 0.6 to 1.1 eV too narrow, and can close."], "caution": "Some of these results are doubtful; see the notes after them.", "values": {"net_doping_per_cm3": [1e+18, 1e+19, 1e+20, 1e+21], "seebeck_coefficient_microvolt_per_K": {"300 K": [-276, -109, -44, null], "600 K": [-372, -189, -88, null], "900 K": [-446, -258, -132, null]}, "seebeck_coefficient_with_scattering_by_density_of_states_microvolt_per_K": {"300 K": [-225, -69, 9, null], "600 K": [-309, -127, -3, null], "900 K": [-362, -172, -26, null]}, "seebeck_coefficient_by_axis_microvolt_per_K": {"a": {"300 K": [-278, -112, -51, null], "600 K": [-378, -195, -100, null], "900 K": [-457, -270, -146, null]}, "b": {"300 K": [-277, -110, -43, null], "600 K": [-373, -190, -88, null], "900 K": [-447, -259, -135, null]}, "c": {"300 K": [-271, -105, -34, null], "600 K": [-364, -180, -68, null], "900 K": [-427, -238, -101, null]}}, "conductivity_over_relaxation_time_1e18_per_ohm_m_s": {"300 K": [0.15, 1.4, 10, null], "600 K": [0.13, 1.3, 9.9, null], "900 K": [0.12, 1.2, 9.4, null]}, "conductivity_over_relaxation_time_by_axis_1e18_per_ohm_m_s": {"a": {"300 K": [0.14, 1.3, 11, null], "600 K": [0.13, 1.3, 11, null], "900 K": [0.12, 1.2, 11, null]}, "b": {"300 K": [0.18, 1.7, 13, null], "600 K": [0.16, 1.6, 12, null], "900 K": [0.15, 1.4, 12, null]}, "c": {"300 K": [0.12, 1.1, 6.9, null], "600 K": [0.1, 0.98, 6.4, null], "900 K": [0.089, 0.84, 5.8, null]}}, "undoped_seebeck_coefficient_microvolt_per_K": {"900 K": -455}, "undoped_seebeck_coefficient_with_scattering_by_density_of_states_microvolt_per_K": {"900 K": -699}, "undoped_seebeck_coefficient_by_axis_microvolt_per_K": {"a": {"900 K": -430}, "b": {"900 K": -514}, "c": {"900 K": -397}}, "undoped_conductivity_over_relaxation_time_1e18_per_ohm_m_s": {"900 K": 0.0026}, "undoped_conductivity_over_relaxation_time_by_axis_1e18_per_ohm_m_s": {"a": {"900 K": 0.0027}, "b": {"900 K": 0.0032}, "c": {"900 K": 0.002}}, "undoped_carriers_of_each_sign_per_cm3": {"900 K": 1.8e+16}, "fermi_level_above_the_conduction_band_bottom_eV": {"300 K": [-0.01, 0.08, 0.33, null], "600 K": [-0.09, 0.05, 0.3, null], "900 K": [-0.2, 0.0, 0.27, null]}, "conductivity_mass_in_electron_masses": {"300 K": [0.19, 0.2, 0.28, null], "600 K": [0.21, 0.22, 0.29, null], "900 K": [0.23, 0.24, 0.3, null]}, "seebeck_mass_in_electron_masses": {"300 K": [0.18, 0.19, 0.32, null], "600 K": [0.19, 0.2, 0.33, null], "900 K": [0.23, 0.24, 0.37, null]}, "highest_power_factor_over_relaxation_time_1e10_W_per_m_K2_s": {"300 K": 3.3, "600 K": 13, "900 K": 26}, "doping_at_that_power_factor_per_cm3": {"300 K": 3e+20, "600 K": 3e+20, "900 K": 4e+20}, "seebeck_coefficient_at_that_power_factor_microvolt_per_K": {"300 K": -36, "600 K": -69, "900 K": -95}, "with_a_coefficient_of_at_least_100_microvolt_per_K": {"highest_power_factor_over_relaxation_time_1e10_W_per_m_K2_s": {"300 K": 1.7, "600 K": 6.0, "900 K": 25}, "doping_at_that_power_factor_per_cm3": {"300 K": 7e+18, "600 K": 5e+19, "900 K": 3e+20}, "seebeck_coefficient_at_that_power_factor_microvolt_per_K": {"300 K": -135, "600 K": -101, "900 K": -100}}, "gap_of_these_bands_eV": 1.3}, "structure": {"cell": {"a": 7.92, "b": 7.962, "c": 10.574}, "sites": [["Cu", "8b", 0.25, 0.25, 0], ["Hg", "4a", 0, 0, 0.2376], ["Si", "4a", 0, 0, 0.7272], ["Se", "8c", 0, 0.2195, 0.8681], ["S", "8d", 0.2167, 0, 0.6043]], "relaxed_in": "r²SCAN", "starting_structure": "a calculated one from the Open Quantum Materials Database"}, "ground_state": {"method": "r²SCAN", "program": "dft", "energy_above_hull_meV_per_atom": 23, "magnetic_order": "none"}, "notes_on_the_results": {"notes": ["The bands are r²SCAN's, corrected by a fit to HSE06's own levels at 52 k-points. Near the edges the fit misses a point that is left out of it by about 11 meV, on average.", "The bands have a gap of 1.30 eV, against a gap of 0.53 eV in r²SCAN with spin–orbit coupling.", "Within 0.3 eV of their bottom, the conduction bands have minima at Γ (one valley) and at the zone-boundary point k = (1, 0, 0) (one valley, 0.29 eV higher). Here k is in the reciprocal axes of the conventional cell. Near the valence band's top the fit misses one of HSE06's own levels by 27 meV. Valleys with a barrier of under 15 meV between them count as one.", "The undoped values hang on the gap, and the coefficient above all on the assumption that electrons and holes have the same relaxation time. At 900 K they hold only for a perfect crystal, since a real one's defects can outnumber so few carriers. At 300 and 600 K the gap is too wide for the sums to give them.", "A null Seebeck coefficient at one doping is where the Fermi level would lie over 0.5 eV beyond the gap, which wasn't calculated.", "The highest power factor is sought among the dopings of 10¹⁷ to 10²¹ per cm³ that give the coefficient the carriers' own sign, and leave the Fermi level within 0.5 eV of the gap. At 300, 600 and 900 K it is still rising at one of those limits. At 300, 600 and 900 K its coefficient is under 100 μV/K in size, so the carriers' own conduction of heat would leave a poor thermoelectric."]}, "run_times": {"this_property": ["r²SCAN+SOC single point with band energies, 9 runs (8 atoms, 5×5×5 k-mesh): from 15 s (bands at 8 k-points) to 36 s (bands at 87 k-points) on 16 vCPUs, summing to 4.0 min.", "Gaussian-process model of a hybrid's correction to the bands, 4 runs: 3 to 4 s each on 4 vCPUs (Intel Xeon), summing to 15 s.", "HSE06+SOC single point with band energies, 3 runs (8 atoms, 3×3×3 k-mesh, light settings): from 2.0 min (bands at 13 k-points) to 3.1 min (bands at 18 k-points) on 16 vCPUs (AMD EPYC), summing to 7.5 min.", "BoltzTraP2, band interpolation and Boltzmann transport (8 atoms, 10 bands, 371 irreducible k-points): 18 s on 4 vCPUs (Intel Xeon).", "BoltzTraP2, band interpolation and search for valleys (8 atoms, 10 bands, 371 irreducible k-points): 23 s on 4 vCPUs (Intel Xeon).", "Together these used 3.1 vCPU-hours."]}}